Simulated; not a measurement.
{"material": "amorphous Si₈₉Ba₁₁ oxynitride with 75% N", "family": "silicate glasses and oxynitrides", "design": {"base": "Si", "second": "Ba", "second_percent": 11, "third": null, "third_percent": 0, "fourth": null, "fourth_percent": 0, "nitrogen": 75}, "nominal_atomic_percent": {"Ba": 4.63, "N": 43.42, "O": 14.47, "Si": 37.48}, "method": "One cell of this glass, which learned potentials quenched from the melt and DFT then relaxed. One cell's values scatter about the glass's. Springs kept the hot anions from pairing. So fast a quench leaves more disorder than a real glass has, and the composition may really crystallise or unmix. VASP then calculated the cells in r²SCAN+rVV10 at one k-point, without spin. A cell counts as relaxed if no force is over 0.15 eV/Å. A learned potential proposes how the ions follow a strain or a field, and directions in which it slides are pinned. That can leave one cell's modulus a fifth too high. The moduli are Voigt's averages, an upper bound. Neighbours are counted within 1.32 times the cation's usual distance to its three nearest anions, and their means are over the cations. The mean bond length averages each kind of bond's median. The formation energy is from the elements' crystals and molecules, whose runs had their own cutoff and k-meshes, with no correction. The electrons' responses are plain r²SCAN's. The spectrum is of independent electrons on a finer mesh, with the empty bands raised by HSE06's shift. Tauc's line is fitted where α is 30,000 to 200,000 per cm, and no gap is given where it ends well below the cells' lowest transitions. The index is at 633 nm, from ε∞ in a finite field, with that spectrum's dispersion.", "check_against_measurements": {"summary": "Against measurements on dense films and bulk glasses of oxides and oxynitrides, this method's mean error, and its root-mean-square error in a change, were: density 1% low and 5% (45 cases); Young's modulus 18% low and 21% (29 cases); index 1% high and 3% (34 cases); dielectric constant κ 3% low and 37% (76 cases); Tauc gap 13% low and 23% (31 cases, and 1 with no value). Over amorphous materials of all sorts, they were 1% high and 2% for 50 bond lengths, and 1% high and 13% for 53 coordination numbers. No formation energy or thermal conductivity was compared.", "properties": {"density": {"bar": "met", "least_change_taken_as_resolved": "12%"}, "Young's modulus": {"bar": "missed, with an error in a change of 21% (23% among films), against a bar of 11% and 64% for predicting no change", "least_change_taken_as_resolved": "26%"}, "refractive index": {"bar": "missed, with an error in a change of 4.1% among films, against a bar of 3.5% and 19% for predicting no change", "least_change_taken_as_resolved": "7%"}, "dielectric constant κ": {"bar": "missed, with an error in a change of 37% (45% among films), against a bar of 15% and 90% for predicting no change", "least_change_taken_as_resolved": "57%"}, "Tauc gap": {"bar": "missed, with an error in a change of 23%, against a bar of 9% and 39% for predicting no change", "least_change_taken_as_resolved": "26%"}, "mean bond length": {"bar": "missed, with an error in a change of 2.7% among films, against a bar of 2% and 22% for predicting no change", "least_change_taken_as_resolved": "4%"}, "mean coordination number": {"bar": "missed, with an error in a change of 13% (15% among films), against a bar of 10% and 69% for predicting no change", "least_change_taken_as_resolved": "17%"}}}, "atoms_in_the_cell": {"Ba": 5, "N": 44, "O": 15, "Si": 38}, "density_g_per_cm3": 3.139, "youngs_modulus_gpa": 139.417, "mean_coordination": 4.349, "mean_bond_length_angstrom": 1.966, "formation_energy_ev_per_atom": -1.518, "static_dielectric_constant": 8.359, "refractive_index": 1.876, "tauc_gap_ev": 4.154, "bulk_modulus_gpa": 87.767, "shear_modulus_gpa": 56.433, "electronic_dielectric_constant": 3.418, "hse06_gap_between_levels_at_gamma_ev": 3.367, "failures": [], "structure_from_the_learned_potential": {"cubic_cell_side_angstrom": 11.153, "positions_angstrom": {"Ba": [[9.956, 3.797, 0.103], [8.243, 6.852, 7.969], [4.016, 5.877, 7.514], [7.226, 0.32, 4.775], [5.779, 1.558, 8.687]], "N": [[3.079, 11.147, 1.696], [2.91, 9.106, 3.792], [3.688, 2.11, 11.131], [5.86, 0.523, 0.592], [0.378, 1.456, 7.333], [8.741, 8.029, 1.059], [0.799, 10.711, 3.231], [4.756, 7.065, 3.829], [9.162, 8.294, 6.041], [4.696, 0.027, 4.052], [1.372, 4.891, 7.156], [9.378, 9.237, 3.458], [2.362, 11.082, 5.769], [8.657, 6.273, 3.69], [2.545, 6.624, 5.451], [4.602, 8.362, 5.973], [8.668, 4.711, 5.995], [10.068, 10.038, 0.782], [5.011, 11.081, 6.846], [7.025, 2.174, 2.597], [10.417, 5.898, 1.929], [10.817, 0.419, 9.793], [2.202, 0.446, 8.696], [1.82, 3.942, 4.627], [5.012, 6.783, 10.858], [3.119, 4.518, 0.029], [5.679, 8.552, 8.464], [4.223, 3.226, 2.801], [5.641, 4.277, 1.127], [0.283, 9.892, 7.504], [8.771, 1.362, 0.423], [11.06, 7.315, 10.94], [6.583, 6.266, 5.965], [1.743, 2.052, 3.146], [2.16, 7.021, 0.826], [0.466, 9.035, 5.022], [6.923, 8.408, 4.152], [1.279, 3.048, 9.472], [10.01, 4.001, 8.413], [8.683, 1.978, 6.847], [1.378, 9.323, 9.965], [7.964, 5.492, 0.427], [4.13, 10.184, 10.38], [5.136, 9.264, 2.042]], "O": [[9.744, 10.928, 5.868], [6.603, 4.411, 3.919], [0.384, 1.152, 1.054], [3.819, 2.151, 5.323], [0.035, 5.9, 4.793], [6.597, 9.084, 10.962], [0.466, 8.145, 2.42], [7.58, 10.51, 1.89], [9.764, 9.02, 9.479], [10.767, 1.961, 4.957], [10.49, 3.807, 3.343], [2.598, 6.812, 9.607], [3.189, 9.312, 7.98], [3.993, 3.429, 8.73], [6.585, 6.87, 1.907]], "Si": [[6.001, 3.491, 2.718], [10.424, 9.422, 6.157], [1.441, 0.056, 7.16], [5.798, 7.922, 2.866], [8.9, 9.494, 1.883], [10.219, 0.503, 0.262], [10.262, 5.417, 3.592], [7.522, 5.293, 4.949], [4.082, 3.521, 1.081], [2.784, 10.112, 9.328], [8.641, 6.427, 1.68], [6.281, 5.798, 0.638], [3.049, 2.85, 4.013], [1.748, 10.068, 4.57], [10.13, 1.302, 6.313], [1.519, 0.677, 2.184], [7.36, 1.245, 1.302], [11.085, 9.264, 3.417], [3.953, 10.202, 2.946], [0.508, 3.977, 8.142], [8.575, 8.051, 4.481], [6.195, 10.066, 1.018], [2.995, 3.248, 9.958], [3.35, 6.205, 11.021], [0.518, 6.934, 1.392], [0.548, 2.921, 4.046], [1.464, 5.395, 5.525], [3.452, 7.757, 4.722], [9.889, 8.536, 11.05], [4.722, 9.407, 7.309], [5.308, 8.588, 10.069], [4.096, 0.461, 0.383], [4.039, 0.487, 5.516], [0.807, 1.441, 9.014], [11.102, 9.963, 9.152], [9.083, 3.578, 7.061], [5.816, 7.501, 5.19], [1.505, 7.72, 10.469]]}}, "structure_relaxed_by_dft": {"cubic_cell_side_angstrom": 11.135, "positions_angstrom": {"Ba": [[10.018, 3.781, 0.151], [8.248, 6.849, 8.0], [3.987, 5.912, 7.504], [7.243, 0.259, 4.737], [5.819, 1.516, 8.688]], "N": [[3.07, 11.135, 1.687], [2.914, 9.092, 3.772], [3.677, 2.116, 11.111], [5.855, 0.532, 0.593], [0.376, 1.449, 7.308], [8.736, 8.008, 1.063], [0.796, 10.682, 3.213], [4.758, 7.044, 3.816], [9.141, 8.275, 6.04], [4.695, 0.028, 4.04], [1.329, 4.942, 7.159], [9.362, 9.207, 3.456], [2.369, 11.051, 5.753], [8.636, 6.245, 3.696], [2.539, 6.607, 5.416], [4.593, 8.331, 5.961], [8.66, 4.666, 5.98], [10.045, 10.029, 0.774], [5.011, 11.056, 6.83], [7.01, 2.193, 2.613], [10.39, 5.875, 1.926], [10.792, 0.429, 9.768], [2.201, 0.444, 8.68], [1.785, 3.927, 4.634], [5.014, 6.798, 10.83], [3.124, 4.523, 0.016], [5.692, 8.543, 8.442], [4.193, 3.225, 2.798], [5.621, 4.298, 1.15], [0.292, 9.866, 7.491], [8.756, 1.38, 0.434], [11.037, 7.289, 10.916], [6.599, 6.269, 5.98], [1.721, 2.046, 3.141], [2.156, 6.997, 0.828], [0.467, 9.014, 5.014], [6.922, 8.384, 4.134], [1.286, 3.058, 9.446], [9.984, 3.992, 8.427], [8.657, 1.954, 6.886], [1.374, 9.315, 9.952], [7.952, 5.483, 0.385], [4.137, 10.162, 10.352], [5.136, 9.246, 2.022]], "O": [[9.727, 10.898, 5.865], [6.548, 4.427, 3.946], [0.382, 1.163, 1.042], [3.802, 2.154, 5.319], [0.024, 5.886, 4.773], [6.611, 9.1, 10.926], [0.457, 8.115, 2.415], [7.574, 10.483, 1.91], [9.739, 9.01, 9.462], [10.696, 1.954, 4.942], [10.451, 3.786, 3.319], [2.6, 6.823, 9.591], [3.197, 9.278, 7.966], [4.024, 3.442, 8.711], [6.597, 6.851, 1.899]], "Si": [[5.971, 3.502, 2.734], [10.413, 9.394, 6.156], [1.442, 0.055, 7.139], [5.796, 7.906, 2.853], [8.89, 9.474, 1.882], [10.196, 0.508, 0.249], [10.228, 5.396, 3.58], [7.512, 5.282, 4.953], [4.068, 3.524, 1.08], [2.784, 10.09, 9.305], [8.611, 6.407, 1.665], [6.273, 5.793, 0.618], [3.022, 2.843, 4.012], [1.748, 10.041, 4.556], [10.101, 1.294, 6.317], [1.511, 0.671, 2.173], [7.332, 1.296, 1.29], [11.064, 9.239, 3.41], [3.955, 10.187, 2.93], [0.501, 4.011, 8.158], [8.565, 8.018, 4.48], [6.205, 10.06, 1.018], [3.006, 3.252, 9.929], [3.358, 6.21, 11.005], [0.511, 6.904, 1.387], [0.518, 2.901, 4.044], [1.446, 5.393, 5.518], [3.45, 7.741, 4.692], [9.873, 8.521, 11.037], [4.727, 9.389, 7.286], [5.312, 8.587, 10.048], [4.092, 0.468, 0.378], [4.042, 0.492, 5.506], [0.807, 1.45, 8.985], [11.079, 9.955, 9.135], [9.058, 3.556, 7.079], [5.819, 7.482, 5.181], [1.499, 7.715, 10.459]]}}, "run_times": ["melt and quench on the learned potential PET-MAD-S 1.6 (with VASP's single points, to correct its pressure), 6 runs (100 to 102 atoms): 3,516 to 5,171 s each on 4 vCPUs (AMD EPYC, Intel Xeon).", "r²SCAN+rVV10 relaxation in VASP, 6 runs (100 to 102 atoms): 216 to 1,214 s each on 16 vCPUs (AMD EPYC, Intel Xeon).", "r²SCAN response to a field in VASP, 4 runs (100 to 102 atoms): 518 to 719 s each on 16 vCPUs (AMD EPYC, Intel Xeon).", "r²SCAN+rVV10 force constants in VASP, 4 runs (100 to 102 atoms): 513 to 647 s each on 16 vCPUs (AMD EPYC, Intel Xeon).", "r²SCAN+rVV10 elastic constants in VASP, 6 runs (100 to 102 atoms): 502 to 911 s each on 16 vCPUs (AMD EPYC, Intel Xeon).", "HSE06 levels in VASP, 4 runs (100 to 102 atoms): 113 to 181 s each on 16 vCPUs (AMD EPYC, Intel Xeon).", "r²SCAN optical spectrum in VASP, 4 runs (100 to 102 atoms): 324 to 770 s each on 16 vCPUs (AMD EPYC, Intel Xeon)."]}